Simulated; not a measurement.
{"formula": "PtTeCl2", "space_group": "P2_1/m", "property": "spin–orbit splittings at the band edges", "method": {"name": "r²SCAN with spin–orbit coupling", "program": "dft", "known_error": "In our tests on 11 semiconductors with no atom heavier than tellurium, r²SCAN's split-off energies were typically 5% under the measured ones (in Carrier and Wei, arXiv:cond-mat/0403409), while its gaps are usually too narrow, and its spin splittings have had only one test against measurement (Sakano et al., arXiv:1205.3005)."}, "notes": ["The bands, and so the gap, were made self-consistent with spin–orbit coupling, with no atom moved.", "The crystal has an inversion, which with time reversal keeps every level twofold, so no band's spins are split.", "Coordinates of k are in the reciprocal axes of the conventional cell.", "The remaining notes are on the crystal's structure and ground state.", "In our tests on compounds of Rh, Ir, Pd, Pt or Au with oxygen or a halogen, the gap in r²SCAN+rVV10 was typically 30 to 50% narrower than HSE06's, which may itself be too wide."], "structure": {"cell": {"a": 7.849, "b": 3.712, "c": 7.481, "beta": 111.94}, "sites": [["Pt", "2e", 0.1627, 0.25, 0.2108], ["Te", "2e", 0.7822, 0.25, 0.9941], ["Cl", "2e", 0.4541, 0.25, 0.7703], ["Cl", "2e", 0.8762, 0.25, 0.5943]], "relaxed_in": "r²SCAN+rVV10", "starting_structure": "a calculated one from the Alexandria database"}, "values": {"r²SCAN_gap_without_the_coupling_eV": 1.62, "r²SCAN_gap_with_the_coupling_eV": 1.6, "valence_top_at": "near k = (0.33, 0, −0.04)", "conduction_bottom_at": "near k = (0.01, 0.27, −0.5)", "valence_spin_splitting_meV": 0, "valence_spin_splitting_coefficient_α_eV_Å": 0, "conduction_spin_splitting_meV": 0, "conduction_spin_splitting_coefficient_α_eV_Å": 0}, "ground_state": {"method": "r²SCAN+rVV10", "program": "dft", "energy_above_hull_meV_per_atom": 7, "magnetic_order": "none"}, "notes_on_the_results": {"notes": ["Without the coupling, neither edge is a threefold level that lies clear of the other bands, so no split-off energy is given."]}, "run_times": {"this_property": ["r²SCAN single point, 2 runs (8 atoms): 7 s (48 k-points) and 14 s (192 k-points) on 4 vCPUs (Intel Xeon).", "r²SCAN single point with band energies, 3 runs (8 atoms, 48 k-points): from 7 s (bands at 10 k-points) to 18 s (bands at 118 k-points) on 4 vCPUs (Intel Xeon), summing to 35 s.", "r²SCAN+SOC single point with band energies (8 atoms, 48 k-points, with a search for the band edges over many further k-points): 15 s on 16 vCPUs (Intel Xeon).", "Together these used 7.7 vCPU-minutes."]}}